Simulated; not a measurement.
{"formula": "Y2Pd4CuGa3", "space_group": "P-4m2", "property": "optical response and colour of a metal", "method": {"name": "r²SCAN", "program": "dft", "known_error": "In our tests on 21 metals, its reflectance near 633 nm missed the measured one by 4 percentage points in the median, but by 19 to 28 in copper, TiN and AuAl₂, and in an earlier test by 38 in VN."}, "notes": ["The spectrum is that of independent particles, without local fields or spin–orbit coupling. The free electrons' damping isn't calculated, but taken as 0.1 eV. The transitions between bands are smeared by 0.1 eV, and their lifetimes, which would smooth peaks and dips, are left out.", "A reflectance is a flat surface's at normal incidence, and the colour is that of its mirror reflection in daylight. They and ε are means over polarisations. The film is free-standing and has that mean ε, and the sunlight is AM1.5G. The sphere is far smaller than the wavelength, and a value for a range is a mean over photon energy.", "The lowest plasmon is taken as the first energy at which ε₁ rises through zero with an ε₂ under 2, or under 5 if that zero is sharp. The strongest peak of energy loss can lie far higher. Over 8 eV ε₁ often grazes zero, so the plasmon can be many eV wide, and another zero could have counted. Its energy hasn't been tested against measurement."], "structure": {"cell": {"a": 4.025, "c": 11.067}, "sites": [["Y", "2g", 0, 0.5, 0.2618], ["Pd", "1a", 0, 0, 0], ["Pd", "1b", 0.5, 0.5, 0], ["Pd", "2g", 0, 0.5, 0.6427], ["Cu", "1c", 0.5, 0.5, 0.5], ["Ga", "1d", 0, 0, 0.5], ["Ga", "2g", 0, 0.5, 0.8654]], "relaxed_in": "r²SCAN", "starting_structure": "a calculated one from the Alexandria database"}, "values": {"unscreened_plasma_energy_of_free_electrons_eV": 4.51, "least_unscreened_plasma_energy_over_polarisations_eV": 3.77, "polarisation_of_plasmon_and_onset": "across c", "lowest_plasmon_eV": 12.95, "interband_onset_eV": null, "reflectance_percent": {"450 nm": 43, "550 nm": 59, "633 nm": 69, "650 nm": 69}, "permittivity_at_633_nm": {"ε1": -11, "ε2": 12}, "interband_ε2": {"0.5 eV": 98, "0.75 eV": 55, "1 eV": 40, "1.25 eV": 27, "1.5 eV": 18, "2 eV": 11, "3 eV": 8.4, "5 eV": 6.1}, "plasmonic_quality_−ε1/ε2_at_633_nm": 0.95, "colour_CIELAB": {"L*": 81, "a*": 6, "b*": 16, "C*": 17}, "sunlight_absorbed_by_an_opaque_piece_percent": 34, "daylight_through_a_10_nm_film_percent": 42, "width_of_hyperbolic_range_eV": 0.0, "absorption_of_a_small_sphere_in_water_um2_per_um3": {"400 to 700 nm": 27, "700 to 1350 nm": 4.4}, "mean_interband_ε2_from_800_to_2500_nm": 43}, "ground_state": {"method": "r²SCAN", "program": "dft", "energy_above_hull_meV_per_atom": 41, "magnetic_order": "none"}, "notes_on_the_results": {"notes": ["The free electrons' plasma energy is 4.51 eV (4.8 across c and 3.8 along c). The plasmon is given for light polarised across c, where the crystal conducts best. That polarisation's ε₁ first rises through zero at 3.59 eV, but with an ε₂ of 7.3 that is too damped to count as a plasmon. The lowest zero that is sharp, or has little loss, is the plasmon at 12.95 eV.", "Up to 8 eV, the mean ε₂ of the transitions between bands has a local peak of 9.3 at 4.0 eV. For light polarised across c, the ε₂ of the transitions between bands is already over 1 at 0.3 eV, the lowest energy that is looked at, so no onset is given. A clear window, in which it stays under 1 just above the plasmon, is looked for only where the plasmon lies under 5 eV.", "The absorption of a small sphere of it in water has no strong, clear peak between 0.5 and 5 eV, but rises to 78 μm² per μm³ by 5 eV. The sphere's plasmon needs ε₁ near −3.5 and a small ε₂.", "From 2.56 eV to 3.58 eV, ε₁ is negative for one polarisation and positive for another, and that is the widest of several such stretches. But to count as hyperbolic it has to be larger in size than ε₂ in both, and no such range is 0.05 eV wide. Within that stretch it comes nearest at 3.22 eV, where ε is −1.7 + 7.3i across c and 1.7 + 6.8i along c."]}, "run_times": {"this_property": ["r²SCAN single point with independent-particle optics (10 atoms, 324 k-points, 162-point k-mesh for the optics, 163 bands, k·p interpolation between the k-points): 2.3 min on 4 vCPUs (AMD EPYC)."]}}